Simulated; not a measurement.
{"formula": "ScMg2Pd2Ga", "space_group": "Pmc2_1", "property": "orbital make-up of the electronic states", "method": {"name": "r²SCAN, with Löwdin's projections of the states", "program": "our DFT code", "known_error": "In our tests on 61 crystals, our DFT code and VASP agreed within 0.05 eV on a centre and 1 point on a share nine times in ten, but another choice of orbitals often changes a share by 10 to 60% of itself, and typically moves a centre by 0.1 eV, or by 0.3 for an early metal's d and 0.7 for a metal's p."}, "notes": ["Our DFT code projects the states on free atoms' orbitals, made orthogonal by Löwdin's method, and our own script averages over energy, so counts and shares are approximate.", "A shell's centre is the mean energy of the middle 80% of its filled states, over all its element's atoms, and its marks are the means around their 10% and 90% points. Its count includes its share of the bonds, so a formally empty shell has one too.", "Energies are from the Fermi level, and states are counted down to −12 eV, or −17 for Sc 3d, Ga 4s and Ga 4p. A shell may have gaps between its marks, so its centre is a mean and needn't be a level. Weight in a distant band can pull a mark far out, and the centre too.", "Densities of states are of both spins, and are converged to about 5%, except beside narrow peaks and in dips. Those at the Fermi level are averaged over about 0.1 eV, so beside a steep edge they take in its tail.", "The rest of the states lies in shells that aren't named, such as most elements' outer s, or in no orbital, as between the atoms. Most metals' empty p shells aren't projected on, so their neighbours' counts and shares take in part of that weight.", "The d shell of Sc is wide enough to take in part of the neighbours' states, so its weight in the filled states and at the Fermi level can be too high."], "structure": {"cell": {"a": 3.816, "b": 8.299, "c": 6.806}, "sites": [["Sc", "2a", 0, 0.0775, 0], ["Mg", "2a", 0, 0.3172, 0.4009], ["Mg", "2b", 0.5, 0.4208, 0.0766], ["Pd", "2a", 0, 0.3707, 0.7874], ["Pd", "2b", 0.5, 0.1067, 0.2979], ["Ga", "2b", 0.5, 0.1862, 0.6775]], "relaxed_in": "r²SCAN", "starting_structure": "a calculated one from the Alexandria database"}, "values": {"filled_shells": {"Sc 3d": {"electrons_per_atom": 1.8, "centre_eV": -2.23, "lower_mark_eV": -5.0, "upper_mark_eV": -0.2}, "Pd 4d": {"electrons_per_atom": 9.4, "centre_eV": -3.66, "lower_mark_eV": -4.5, "upper_mark_eV": -2.7}, "Ga 4s": {"electrons_per_atom": 1.4, "centre_eV": -6.69, "lower_mark_eV": -8.4, "upper_mark_eV": -1.7}, "Ga 4p": {"electrons_per_atom": 2.7, "centre_eV": -2.95, "lower_mark_eV": -5.3, "upper_mark_eV": -0.5}}, "states_at_the_fermi_level_per_eV_per_atom": 0.45, "mean_states_per_eV_per_atom_in_ranges_from_the_fermi_level": {"−1.5 to 0 eV": 0.39, "−0.3 to 0 eV": 0.48, "0 to 0.3 eV": 0.5, "0 to 1.5 eV": 0.54}, "shares_at_the_fermi_level_percent": {"Sc 3d": 30, "Ga 4p": 22, "Pd 4d": 11, "Ga 4s": 2, "the rest": 35}, "states_at_the_fermi_level_per_eV_per_atom_of_its_element": {"Sc 3d": 0.82, "Pd 4d": 0.14, "Ga 4s": 0.061, "Ga 4p": 0.6}}, "ground_state": {"method": "r²SCAN", "program": "our DFT code", "energy_above_hull_meV_per_atom": 55, "magnetic_order": "none"}, "notes_on_the_results": {"notes": ["Within 1.5 eV of the Fermi level the density of states, per eV and atom and averaged over about 0.1 eV, is highest (0.80) at the upper end of that range. Within 1.5 eV of the Fermi level it is lowest (0.31) at −1.25 eV."]}, "run_times": {"this_property": ["Our DFT code, r²SCAN single point with density of states (12 atoms, 225 k-points, 1,360-point k-mesh for the density of states): 57 s on 16 vCPUs (Intel Xeon)."]}}